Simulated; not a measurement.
{"formula": "BaNd2CuO5", "space_group": "P4/mbm", "property": "infrared spectrum", "method": {"name": "r²SCAN, from the harmonic vibrations at Γ and the Born charges, with those charges from Berry phases, and with the electronic permittivity in HSE06", "program": "our DFT code", "known_error": "In our tests of r²SCAN on 200 measured infrared and Raman lines of 41 crystals, half of the frequencies were within 1.6% and nine in ten within 7%, soft ones worst, but no intensity was compared with a measurement; none of those tests used our PAW files with 4f in the core or was on a magnet."}, "notes": ["In our tests HSE06's electronic permittivity was 5% below the measured one in MnO, and 7 to 25% below PBEsol+U's in four oxides.", "By symmetry, the optical modes are 3A1g + 2B1g + 3B2g + 4Eg, seen in Raman spectra alone; 5A2u + 10Eu, seen in infrared spectra alone; and 3A1u + 2A2g + 4B1u + B2u, seen in neither.", "Only a few kinds of bond are examined in naming a mode's motion, so it may also stretch others.", "The lines are at their harmonic, transverse frequencies. Stability away from Γ wasn't calculated. Intensities are areas, averaged over directions and for a mole of the formula as it's written. A relative one has the largest as 100, and is null where symmetry forbids the line. Brackets give the direction of the field that is absorbed. Only the main shares of the kinetic energy are given.", "The remaining notes are on the crystal's structure and ground state.", "Nd is calculated as trivalent, with its 4f electrons held in the core, so their moment and levels are left out. Its PAW file is pslibrary's, regenerated with an added f projector that was set by agreement with VASP.", "r²SCAN can choose the wrong magnetic order, or give one to a crystal that really has none."], "caution": "The crystal's structure or ground state is in some doubt; see the notes after the results.", "structure": {"cell": {"a": 6.72, "c": 5.824}, "sites": [["Ba", "2a", 0, 0, 0], ["Nd", "4h", 0.1723, 0.6723, 0.5], ["Cu", "2d", 0, 0.5, 0], ["O", "2b", 0, 0, 0.5], ["O", "8k", 0.3612, 0.8612, 0.2413]], "relaxed_in": "r²SCAN", "starting_structure": "a measured one from the Crystallography Open Database"}, "values": {"infrared_active_lines": 15, "strongest_line_cm-1": 248, "its_intensity_km_per_mol": 1447, "total_intensity_km_per_mol": 6852, "highest_polar_longitudinal_frequency_cm-1": 652, "lines": [{"frequency_cm-1": 87, "symmetry": "Eu (⊥ c)", "relative_intensity": 0, "raman_active": false, "kinetic_energy": "Ba 93%"}, {"frequency_cm-1": 92, "symmetry": "A1u", "relative_intensity": null, "raman_active": false, "kinetic_energy": "Ba 89%"}, {"frequency_cm-1": 93, "symmetry": "Eu (⊥ c)", "relative_intensity": 4, "raman_active": false, "kinetic_energy": "Ba 72%, Nd 25%"}, {"frequency_cm-1": 96, "symmetry": "B1g", "relative_intensity": null, "raman_active": true, "kinetic_energy": "Nd 99%"}, {"frequency_cm-1": 104, "symmetry": "A2u (∥ c)", "relative_intensity": 16, "raman_active": false, "kinetic_energy": "Ba 71%"}, {"frequency_cm-1": 111, "symmetry": "A1u", "relative_intensity": null, "raman_active": false, "kinetic_energy": "O 90%"}, {"frequency_cm-1": 118, "symmetry": "B1u", "relative_intensity": null, "raman_active": false, "kinetic_energy": "Nd 99%"}, {"frequency_cm-1": 120, "symmetry": "Eg", "relative_intensity": null, "raman_active": true, "kinetic_energy": "Nd 92%"}, {"frequency_cm-1": 149, "symmetry": "Eu (⊥ c)", "relative_intensity": 39, "raman_active": false, "kinetic_energy": "Cu 65%, O 19%", "motion": "shifts CuO₄ groups"}, {"frequency_cm-1": 161, "symmetry": "A1g", "relative_intensity": null, "raman_active": true, "kinetic_energy": "Nd 100%"}, {"frequency_cm-1": 169, "symmetry": "Eu (⊥ c)", "relative_intensity": 5, "raman_active": false, "kinetic_energy": "Nd 80%, Cu 16%"}, {"frequency_cm-1": 178, "symmetry": "Eg", "relative_intensity": null, "raman_active": true, "kinetic_energy": "O 93%", "motion": "turns CuO₄ groups"}, {"frequency_cm-1": 178, "symmetry": "A2g", "relative_intensity": null, "raman_active": false, "kinetic_energy": "Nd 85%"}, {"frequency_cm-1": 182, "symmetry": "B2u", "relative_intensity": null, "raman_active": false, "kinetic_energy": "O 100%", "motion": "bends CuO₄ groups"}, {"frequency_cm-1": 194, "symmetry": "B1u", "relative_intensity": null, "raman_active": false, "kinetic_energy": "Cu 61%, O 38%", "motion": "shifts CuO₄ groups"}, {"frequency_cm-1": 202, "symmetry": "Eu (⊥ c)", "relative_intensity": 49, "raman_active": false, "kinetic_energy": "Cu 42%, Nd 27%, O 27%", "motion": "shifts CuO₄ groups"}, {"frequency_cm-1": 222, "symmetry": "A2u (∥ c)", "relative_intensity": 8, "raman_active": false, "kinetic_energy": "O 53%, Cu 29%, Nd 18%"}, {"frequency_cm-1": 236, "symmetry": "B2g", "relative_intensity": null, "raman_active": true, "kinetic_energy": "Nd 99%"}, {"frequency_cm-1": 236, "symmetry": "B1g", "relative_intensity": null, "raman_active": true, "kinetic_energy": "O 99%", "motion": "turns CuO₄ groups"}, {"frequency_cm-1": 248, "symmetry": "Eu (⊥ c)", "relative_intensity": 100, "raman_active": false, "kinetic_energy": "O 70%, Cu 28%", "motion": "bends CuO₄ groups"}, {"frequency_cm-1": 254, "symmetry": "Eg", "relative_intensity": null, "raman_active": true, "kinetic_energy": "O 100%", "motion": "turns CuO₄ groups"}, {"frequency_cm-1": 271, "symmetry": "A2u (∥ c)", "relative_intensity": 51, "raman_active": false, "kinetic_energy": "O 71%, Nd 24%"}, {"frequency_cm-1": 308, "symmetry": "A2g", "relative_intensity": null, "raman_active": false, "kinetic_energy": "O 85%", "motion": "turns CuO₄ groups"}, {"frequency_cm-1": 332, "symmetry": "A2u (∥ c)", "relative_intensity": 38, "raman_active": false, "kinetic_energy": "O 59%, Cu 41%", "motion": "bends CuO₄ groups"}, {"frequency_cm-1": 333, "symmetry": "Eu (⊥ c)", "relative_intensity": 61, "raman_active": false, "kinetic_energy": "O 87%", "motion": "stretches Nd–O"}, {"frequency_cm-1": 333, "symmetry": "A1u", "relative_intensity": null, "raman_active": false, "kinetic_energy": "O 99%"}, {"frequency_cm-1": 341, "symmetry": "B1u", "relative_intensity": null, "raman_active": false, "kinetic_energy": "O 74%, Cu 26%", "motion": "bends CuO₄ groups"}, {"frequency_cm-1": 346, "symmetry": "Eu (⊥ c)", "relative_intensity": 0, "raman_active": false, "kinetic_energy": "O 86%", "motion": "bends CuO₄ groups"}, {"frequency_cm-1": 411, "symmetry": "A1g", "relative_intensity": null, "raman_active": true, "kinetic_energy": "O 100%", "motion": "bends CuO₄ groups"}, {"frequency_cm-1": 417, "symmetry": "B2g", "relative_intensity": null, "raman_active": true, "kinetic_energy": "O 100%", "motion": "bends CuO₄ groups"}, {"frequency_cm-1": 428, "symmetry": "Eu (⊥ c)", "relative_intensity": 0, "raman_active": false, "kinetic_energy": "O 98%", "motion": "stretches Nd–O"}, {"frequency_cm-1": 437, "symmetry": "Eg", "relative_intensity": null, "raman_active": true, "kinetic_energy": "O 99%", "motion": "stretches Cu–O antisymmetrically"}, {"frequency_cm-1": 539, "symmetry": "B1u", "relative_intensity": null, "raman_active": false, "kinetic_energy": "O 88%", "motion": "stretches Cu–O antisymmetrically"}, {"frequency_cm-1": 552, "symmetry": "A2u (∥ c)", "relative_intensity": 58, "raman_active": false, "kinetic_energy": "O 91%", "motion": "stretches Cu–O antisymmetrically"}, {"frequency_cm-1": 589, "symmetry": "Eu (⊥ c)", "relative_intensity": 42, "raman_active": false, "kinetic_energy": "O 92%", "motion": "stretches Cu–O antisymmetrically"}, {"frequency_cm-1": 634, "symmetry": "A1g", "relative_intensity": null, "raman_active": true, "kinetic_energy": "O 100%", "motion": "stretches Cu–O symmetrically"}, {"frequency_cm-1": 650, "symmetry": "B2g", "relative_intensity": null, "raman_active": true, "kinetic_energy": "O 99%", "motion": "stretches Cu–O symmetrically"}]}, "ground_state": {"method": "r²SCAN", "program": "our DFT code", "energy_above_hull_meV_per_atom": 0, "magnetic_order_without_4f_moments": "ferromagnetic", "kind_of_order_is_decided_in_this_method": false}, "notes_on_the_results": {"notes": ["The Born charges, as means over directions and each element's atoms, are 2.78 for Ba, 4.08 for Nd, 1.49 for Cu and −2.49 for O. A line's dipole needn't follow from the mean Born charges, since their principal values run from 0.20 to 2.51 for Cu and from −3.10 to −2.08 for O.", "The remaining notes are on the crystal's structure and ground state.", "The magnetic order is undecided, since the lowest states are too close to rank with confidence.", "The gap depends on the order: in r²SCAN and on the same k-points, another state, with opposed spins and no net moment, has a gap that is 0.13 eV wider.", "Without a U, the gap in r²SCAN of a compound with moments on an open d shell can be several times too narrow."]}, "run_times": {"this_property": ["Our DFT code, r²SCAN finite-difference Γ-point phonons with their ground state (18 atoms, 54 k-points, spin-polarised): 2.7 min on 16 vCPUs (AMD EPYC).", "Our DFT code, r²SCAN single point with Berry-phase polarisation (18 atoms, 5×5×5 k-mesh, spin-polarised): 55 s on 4 vCPUs (AMD EPYC).", "Our DFT code, r²SCAN single point with Berry-phase polarisation, 13 runs (18 atoms, 5×5×5 k-mesh, spin-polarised): 38 s to 2.0 min each on 16 vCPUs, summing to 16 min.", "Our DFT code, HSE06 single point (18 atoms, 3×3×3 k-mesh, spin-polarised): 1.9 min on 16 vCPUs (Intel Xeon).", "Our DFT code, HSE06 DFPT permittivity and Born charges with their ground state (18 atoms, 3×3×3 k-mesh, 6×6×6 k-mesh for the field's response in a reduced basis, 2×2×2 k-mesh for the exact exchange in that response, spin-polarised): 40 min on 32 vCPUs (Intel Xeon).", "Together these used 27 vCPU-hours."]}}